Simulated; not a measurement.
{"formula": "DyMn2Si2", "space_group": "I4/mmm", "property": "magnetic ground state among collinear orders", "method": {"name": "r²SCAN", "program": "our DFT code", "known_error": "On metals of V to Ni other than oxides and halides in our tests, it told rightly whether a magnet has a net moment or is an antiferromagnet in 82 of 96, made strong magnets' net moments 14% too large on average, and gave moments to 13 of 22 that have no magnetic order. Its competing phases and elements may have used one too. Put on one zero, their energies agreed within 0.13 meV per atom in nine of ten, but about one magnetic run in fifty ended in another state."}, "notes": ["The moments are spins alone, and a site's is that within a sphere whose radius is about 0.4 of its atom's shortest bond.", "Dy is calculated as trivalent, with its 4f electrons held in the core, so their moment and levels are left out. Its PAW file is pslibrary's, regenerated with an added f projector that was set by agreement with VASP.", "r²SCAN can give a metal moments that are too large, or that the real one lacks, and can choose the wrong order."], "caution": "Some of these results are doubtful; see the notes after them.", "structure": {"cell": {"a": 3.876, "c": 10.464}, "sites": [["Dy", "2a", 0, 0, 0], ["Mn", "4d", 0, 0.5, 0.25], ["Si", "4e", 0, 0, 0.3825]], "relaxed_in": "r²SCAN", "starting_structure": "a calculated one from the Materials Project"}, "values": {"magnetic_order_without_4f_moments": "antiferromagnetic", "kind_of_order_is_decided_in_this_method": true, "net_moment_without_4f_moments_μB_per_formula_unit": 0.0, "site_moments_without_4f_moments_μB": {"Mn": [2.36, -2.36], "Si": [0.1, -0.1]}, "list_of_orders": [{"order": "the ground state's order (spins opposed in none of the Mn–Mn pairs at 2.74 Å and all at 5.23 Å)", "energy_meV_per_magnetic_atom": -29}, {"order": "parallel spins", "energy_meV_per_magnetic_atom": 0}, {"order": "spins opposed in half of the Mn–Mn pairs at 2.74 Å and half at 5.23 Å", "energy_meV_per_magnetic_atom": 13.4}, {"order": "spins opposed in 1/4 of the Mn–Mn pairs at 2.74 Å and none at 5.23 Å", "energy_meV_per_magnetic_atom": 35}, {"order": "spins opposed in all of the Mn–Mn pairs at 2.74 Å and all at 5.23 Å (2.9 μB on Mn)", "energy_meV_per_magnetic_atom": 71}]}, "ground_state": {"method": "r²SCAN", "program": "our DFT code", "energy_above_hull_meV_per_atom": 0}, "notes_on_the_results": {"notes": ["By their coarse meshes of k-points, the list's energies can be several meV off.", "Spins are parallel out to 3.88 Å, and opposed in all of the Mn–Mn pairs at 5.23 Å and in none at 5.48 Å. The spins form alternating (001) layers, 5.2 Å apart.", "This is the lowest state found from 15 collinear starts. The list's distances and energies, per Mn, are from rougher runs with fewer k-points, on the structure relaxed from parallel spins. With the full k-points, and relaxed only where that promised a gain, this state lies 30 meV per Mn below parallel spins. Relaxing this order promised next to no gain, so its structure is the one to which the parallel start relaxed. The list leaves out further states, from +49 up."]}}